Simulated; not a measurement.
{"formula": "Na4OsN3", "space_group": "Cc", "property": "electric field gradients and quadrupole couplings", "method": {"name": "r²SCAN", "program": "dft", "known_error": "These runs use the DFT code's usual PAW data, as the ground state did."}, "notes": ["The gradients are for atoms at rest. Vzz is the tensor's principal value of largest size. A coupling is the size of eQVzz/h, for the isotope's tabulated quadrupole moment Q (Stone, IAEA, INDC(NDS)-0833, 2021). A site's number counts its element's sites in the structure's order.", "Spin–orbit coupling is left out, which can move the gradients at and beside Os. In our tests it moved some heavy elements' by next to nothing, and Bi's in Bi₂Se₃ by over half.", "We haven't compared a gradient at Os with measurement, so the known error doesn't cover it.", "The gradients are those of the magnetic state, whose order, uneven filling of the orbitals or slight distortion can give a site a gradient or an asymmetry that the structure's symmetry forbids. Where it makes a site's atoms differ, the largest is given. An NQR line leaves out the hyperfine field of that order, which would split it.", "The gradient at Os depends on how its open d shell is filled, which spin–orbit coupling, left out here, can change. In our tests on four salts of Fe with nearly degenerate d orbitals, the splittings were mostly 1.6 to 3 times too large.", "The remaining notes are on the crystal's structure and ground state.", "r²SCAN can choose the wrong magnetic order, or give one to a crystal that really has none."], "caution": "Some of these results are doubtful; see the notes after them.", "values": {"sites": {"Na1": {"Vzz_1e21_V_per_m2": 1.86, "asymmetry": 0.46, "isotope": "23Na", "quadrupole_coupling_size_MHz": 4.68, "highest_NQR_line_MHz": 2.42}, "Na2": {"Vzz_1e21_V_per_m2": 1.64, "asymmetry": 0.77, "isotope": "23Na", "quadrupole_coupling_size_MHz": 4.13, "highest_NQR_line_MHz": 2.26}, "Na3": {"Vzz_1e21_V_per_m2": 1.69, "asymmetry": 0.68, "isotope": "23Na", "quadrupole_coupling_size_MHz": 4.24, "highest_NQR_line_MHz": 2.28}, "Na4": {"Vzz_1e21_V_per_m2": 1.52, "asymmetry": 0.36, "isotope": "23Na", "quadrupole_coupling_size_MHz": 3.82, "highest_NQR_line_MHz": 1.95}, "Os": {"Vzz_1e21_V_per_m2": 39.9, "asymmetry": 0.29, "Vzz_axis": "at 89° to its shortest bond (to N)", "isotope": "189Os", "quadrupole_coupling_size_MHz": 831, "highest_NQR_line_MHz": 421}, "N1": {"Vzz_1e21_V_per_m2": -2.2, "asymmetry": 0.96, "isotope": "14N", "quadrupole_coupling_size_MHz": 1.09, "highest_NQR_line_MHz": 1.08}, "N2": {"Vzz_1e21_V_per_m2": 6.54, "asymmetry": 0.23, "isotope": "14N", "quadrupole_coupling_size_MHz": 3.23, "highest_NQR_line_MHz": 2.61}, "N3": {"Vzz_1e21_V_per_m2": 5.29, "asymmetry": 0.51, "isotope": "14N", "quadrupole_coupling_size_MHz": 2.61, "highest_NQR_line_MHz": 2.29}}}, "structure": {"cell": {"a": 10.872, "b": 5.966, "c": 8.691, "beta": 114.33}, "sites": [["Na", "4a", 0, 0.1541, 0], ["Na", "4a", 0.0754, 0.3072, 0.6764], ["Na", "4a", 0.1909, 0.1659, 0.4051], ["Na", "4a", 0.2767, 0.3282, 0.0672], ["Os", "4a", 0.4051, 0.156, 0.7871], ["N", "4a", 0.0606, 0.5003, 0.9151], ["N", "4a", 0.2472, 0.0143, 0.6935], ["N", "4a", 0.446, 0.4316, 0.7409]], "relaxed_in": "r²SCAN", "starting_structure": "a guess, made by putting other elements into another crystal's structure, and relaxing or resizing it with learned potentials"}, "ground_state": {"method": "r²SCAN", "program": "dft", "energy_above_hull_meV_per_atom": 12, "magnetic_order": "antiferromagnetic"}, "notes_on_the_results": {"notes": ["By Löwdin's projections in the DFT code, Os's d orbitals hold 6.29 electrons, and dxy + dx²−y² − (dxz + dyz)/2 − dz² is −0.68, with z along the axis of Vzz. These counts move charge from anions to cations, so they compare only between sites with like neighbours, and to about 0.03 electron. A positive imbalance makes Vzz more positive, but uneven p orbitals, which aren't counted, often outweigh it.", "Where the asymmetry is near 1, Vzz's sign and axis say little.", "The remaining notes are on the crystal's structure and ground state.", "Where a spin is spread over several atoms, as here, the gap in r²SCAN was typically about half of HSE06's in our tests."]}, "run_times": {"this_property": ["r²SCAN single point with electric field gradients (16 atoms, 189 k-points, spin-polarised): 4.1 min on 4 vCPUs (Intel Xeon).", "r²SCAN single point (16 atoms, 189 k-points, spin-polarised): 66 s on 16 vCPUs (AMD EPYC).", "Together these used 34 vCPU-minutes."]}}